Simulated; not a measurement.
{"formula": "Cu2ZnSnS4", "space_group": "I-4", "property": "core-level shift in X-ray photoemission", "of": {"line": "Zn 2p", "reference": "zinc, in space group 194"}, "method": {"name": "r²SCAN without spin–orbit coupling, with a core electron taken out of one atom in a supercell of 64 atoms, and the valence electrons relaxed (ΔSCF). Our own script subtracts the reference crystal's result", "program": "VASP 6.6.1, with our DFT code and pydefect 0.10.1 for a charged supercell's images", "known_error": "In our tests on 31 lines of mostly covalent crystals with a gap and no oxygen or halogen, it missed the measured shifts by 0.3 eV on average, usually too high, and by about 0.9 in diamond, AlN and ZnS, while in ionic oxides most shifts were about 1 eV too high."}, "notes": ["The hole leaves the supercell charged. The screening part includes a correction of +0.21 eV for its periodic images, with the electrons' permittivity of 9.2 to 9.3 that our DFT code gives in r²SCAN.", "Counted from the valence band's top, as the known error's measurements of such crystals are too, a shift tells as much of that top as of the atom's charge. Counted from the Fermi level, as most spectra are, the line would lie higher by up to that top's real distance from the conduction band. The top is r²SCAN's, whose error differs between kinds of state, so a small shift between two crystals with unlike tops may be the functional's.", "A positive shift is a higher binding energy than the reference's. The initial-state part is from the level's depth in the ground state, and the screening part is positive where the hole is screened less well than in the reference. Satellites, vibrations and surfaces are left out.", "The level's depth is from the crystal's own cell, and the screening part from two runs of the supercell with the same settings, with the hole and without. There the hole's atom is a species of its own, and the others may have softer PAW files.", "The reference was calculated at its measured structure.", "The remaining notes are on the crystal's structure and ground state.", "r²SCAN puts Cu's and Ag's filled d levels too high, so such a compound's gap is typically 0.6 to 1.1 eV too narrow, and can close."], "values": {"binding_energy_from_the_valence_band_top_eV": 1021.93, "binding_energy_shift_eV": 0.13, "initial_state_part_eV": -0.83, "screening_part_eV": 0.96, "counted_from": "the valence band's top", "reference_counted_from": "the Fermi level"}, "structure": {"cell": {"a": 5.414, "c": 10.823}, "sites": [["Cu", "2a", 0, 0, 0], ["Cu", "2c", 0, 0.5, 0.25], ["Zn", "2b", 0, 0, 0.5], ["Sn", "2d", 0, 0.5, 0.75], ["S", "8g", 0.2422, 0.2642, 0.3791]], "relaxed_in": "r²SCAN", "starting_structure": "a measured one from the Crystallography Open Database"}, "ground_state": {"method": "r²SCAN", "program": "our DFT code", "energy_above_hull_meV_per_atom": 2, "magnetic_order": "none"}, "run_times": {"this_property": ["Our DFT code, r²SCAN DFPT permittivity and Born charges with their ground state (8 atoms, 200 k-points, further k-points of its own for the field's response): 37 s on 16 vCPUs (AMD EPYC).", "pydefect, image-charge correction: 2 s on 4 vCPUs (AMD EPYC).", "Its runs, timed or not, include those on its reference."]}}